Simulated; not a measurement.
{"film": "amorphous In–Zn oxide (In:Zn = 1:1)", "defect": "an added H₂ molecule", "series": "H₂ molecules in amorphous In–Zn oxide (In:Zn = 1:1), from site to site", "method": "Plane-wave PAW DFT in our DFT code, at the one k-point (¼, ¼, ¼) and at the film's own fixed lattice. r²SCAN found the structures, with the middle of a smooth cutoff at 330 eV in the searches and then at 540 eV. HSE06, DD-PBE0 and HISS are single points at those structures, at 510 eV. DD-PBE0 has 1/ε∞ = 0.248 of exact exchange, by the film's calculated ε∞, and HISS is a double range-separated hybrid. An even number of electrons was relaxed without spin, and then tested for a lower magnetic state in r²SCAN, but in the hybrids only at saddles with a narrow gap. \"HSE06, relaxed\" is no single point, but has each structure converged again in HSE06. At each charge DFT relaxed starting structures about the site, and for a full shell that stayed there a learned potential proposed more. The lowest form at the site was taken, which needn't be the lowest in the cell. Where hops were searched, it then settled, step by step, into any lower minimum that it reaches with its electrons kept, either over less than 0.2 eV or, if that minimum is no hop away, by a way no higher than its lowest hop. Values are for the settled form unless they say otherwise. Only intact H₂ was searched, and a split pair may lie lower. Its turning is treated as a harmonic vibration, which is crude in a wide void. A formation energy has the Fermi level at the conduction edge, counts O from ½O₂ and H from ½H₂ at rest, and has Kumagai and Oba's correction for a charge's images. A level (q/q′) is the Fermi level at which those charges tie. Levels are counted from the same method's conduction edge in the perfect cell, with its atoms at rest, so a negative one is in the gap and a positive one in the band. That edge is at Γ, from a 2×2×2 mesh. Electrons that spread over more than a quarter of the atoms are the band's, and give no value. Atoms' shares and charges, lengths and harmonic wavenumbers are r²SCAN's. A free energy adds the ideal gas and three modes for each atom that comes or goes, and no other change in the film's vibrations or edges. To see whether the glass itself had relaxed, each full shell's form was undone, with any missing O put back in the best of up to 25 holes. A form one hop away wasn't, and may include such a gain. It's the end of one of the lowest few hops, and others may end lower. In, Ga and Zn count as bonded to O within 2.65, 2.35 and 2.5 Å, and to H within 2.45, 2.2 and 2.25. A bond to O is broken or made if it passes that by 0.15 Å on both sides. Coordinates are in Å from the O, the vacant site, the H or the middle of two H.", "film's_making": "The film is modelled by 7 cubic, periodic and stoichiometric cells of 162 atoms, with no surface and no hydrogen of their own. A learned potential cooled each from a melt, at 10 K/ps from 1,900 to 700 K, at no pressure. 5 more of this film's cells were dropped for beginning to crystallise. r²SCAN relaxed the cells to zero pressure, though a cube keeps a shear stress of about 1 GPa, and aged them: it put a vacancy (neutral, and +2) or a proton at each O, or a hydride beside each metal atom, relaxed, undid that and relaxed again, and kept any form that was over 0.04 eV lower with no O–O or metal–metal bond. A wider search can still find lower ones. A sputtered or ALD film isn't made so, and its structure may differ.", "known_errors": "At 34 sites r²SCAN's search was repeated with twice the effort and another seed. Of their 60 forms, 49 kept their energy within 0.05 eV. Seven came out lower, by up to 0.4 eV (about 30% of r²SCAN's gap), and four higher, by up to 0.75. Forms in five compositions were relaxed again in cells eight times as large, in r²SCAN at the lower cutoff and with no new search. Some bare vacancies then gave their electrons to the band, and fell by 0.4 to 1.5 eV (30% of r²SCAN's gap or more), so the small cell can hold forms that a film wouldn't. They were all three neutral ones whose filled level lay within 0.3 eV of the conduction edge, three of 13 from there to 0.7, and seven of nine at +1 within 0.6, but none of 13 deeper forms. With electrons kept at the defect, 39 levels moved by 0.05 eV (root mean square; 4% of that gap), and 81 formation energies by 0.06, but 20 others, in which more than five atoms move over 0.5 Å, by 0.18 (15%). At the same structures, 16 r²SCAN levels differed in VASP by 0.04 eV, and 40 formation energies by 0.07 (root mean squares; 3 and 5% of the gap). From each method's conduction edge, 29 levels lay on average 0.57 eV higher in r²SCAN than in the RPA with G₀W₀'s edge, and 0.40 higher in HSE06 (19 and 14% of G₀W₀'s gap). DD-PBE0's and HISS's differed from the RPA's by 2 and 5% of it (root mean squares), though their gaps are 17% wider.", "lab_check": "We found no measured energy of H₂ in such a film, so that is unchecked. In crystalline ZnO, r²SCAN's harmonic H–H stretch was 1.4% under the one that measured lines imply.", "cell": {"atoms": "In36 Zn36 O90", "side_Å": 12.77, "film's_density_g/cm³": 6.32}, "site": "cell 2, site 124, an O that was chosen beside its cell's widest void", "cell's_gap_eV": {"r²SCAN": 0.89, "HSE06": 2.0, "DD-PBE0": 2.66, "HISS": 2.88, "HSE06, relaxed": 2.04}, "charges": [{"charge": "0", "starting_structures": "33, of which 6 went to another place or bonding", "hydrogen_is": "H₂", "hydrogen": [{"nearest_O_Å": 2.205, "other_H_Å": 0.752, "Bader_charge_e": 0.04}, {"nearest_O_Å": 2.523, "other_H_Å": 0.752, "Bader_charge_e": -0.07}], "from_the_chosen_site_Å": 2.68, "film's_change": {"furthest_move": "Zn by 0.57 Å", "move_over_0.5_Å": "1 Zn", "bonds_broken": "2 Zn–O", "bonds_made": "1 Zn–O"}, "atoms_within_3.5_Å_xyz": "H -0.34 -0.08 -0.14; H 0.34 0.08 0.14; O -1.84 -0.92 -1.52; Zn -1.34 -0.77 2.18; O 2.21 0.78 -1.40; Zn 0.76 1.61 2.08; Zn -0.28 -1.70 -2.42; O 0.35 -0.33 2.94; O -1.42 -2.41 1.06; Zn 0.47 -2.92 0.71; O -1.29 2.01 1.89; In 1.19 2.68 -1.21; O 2.20 -2.01 1.10; O 0.86 -2.84 -1.27; In 2.68 -1.66 -0.97; O 0.81 3.13 0.71; O -3.00 -0.14 1.47; O -0.77 2.36 -2.26; In -2.33 0.83 -2.45", "H's_wavenumbers_cm⁻¹": [4208, 519, 501, 378, 285, 262], "formation_energy_eV": {"r²SCAN": 0.04, "HSE06": 0.16, "DD-PBE0": 0.15, "HISS": 0.1, "HSE06, relaxed": 0.16}, "to_add_for_a_free_energy_eV": {"for its H, against 0.05 bar of H₂": {"100 °C": 0.57, "250 °C": 0.78, "400 °C": 0.98}}}], "note_on_the_runs": "A run of rough relaxations has up to four, with the time of all and the steps of the longest.", "run_times": ["rough r²SCAN relaxations of a search, in our DFT code, 11 runs (162 to 164 atoms): 50 to 404 s each on 8 vCPUs (AMD EPYC).", "relaxations with a learned potential, and not DFT (164 atoms): 8 s on one shared H100.", "r²SCAN relaxation and single point, in our DFT code, 3 runs (162 to 164 atoms): 199 to 249 s each on 8 vCPUs (AMD EPYC).", "single points in HSE06, DD-PBE0, HISS, with the search for lower states, in our DFT code, 2 runs (162 to 164 atoms): 50 to 70 s each on one H200.", "HSE06 relaxation and single point, in our DFT code, 2 runs (162 to 164 atoms): 28 to 29 s each on one H200.", "r²SCAN force constants by finite differences, in our DFT code (164 atoms): 421 s on 8 vCPUs (AMD EPYC).", "the molecule H₂ in each method, in our DFT code (2 atoms): 56 s on one H200.", "single points in r²SCAN, HSE06, DD-PBE0, HISS, with the search for lower states, in our DFT code (162 atoms): 122 s on one H200.", "single points in HSE06, with the search for lower states, in our DFT code (162 atoms): 38 s on one H200."]}